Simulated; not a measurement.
{"formula": "CsRb2KSb2O5", "space_group": "Cm", "property": "band gap", "method": {"name": "HSE06, without phonons or spin–orbit coupling, but for the values that name the coupling", "program": "dft", "known_error": "In our tests on 31 oxides and halides of Zn, Cd, Ga, In, Ge, Sn or Sb, HSE06's gap was nearly always narrower than the measured one, by 0.55 eV on average."}, "notes": ["The change that spin–orbit coupling makes to the gap is from HSE06 made self-consistent with it."], "values": {"band_gap_eV": 3.91, "gap_type": "direct", "valence_top_at": "Γ", "conduction_bottom_at": "Γ", "least_direct_gap_eV": 3.91, "band_gap_with_spin_orbit_eV": 3.9, "least_direct_gap_with_spin_orbit_eV": 3.9}, "structure": {"cell": {"a": 10.201, "b": 6.673, "c": 7.893, "beta": 98.18}, "sites": [["Cs", "2a", 0, 0, 0], ["Rb", "2a", 0.3286, 0, 0.362], ["Rb", "2a", 0.6602, 0, 0.6522], ["K", "2a", 0.9922, 0, 0.5011], ["Sb", "2a", 0.3596, 0, 0.8337], ["Sb", "2a", 0.6535, 0, 0.1986], ["O", "2a", 0.5445, 0, 0.9659], ["O", "4b", 0.0785, 0.2793, 0.3061], ["O", "4b", 0.3855, 0.2204, 0.6872]], "relaxed_in": "r²SCAN", "starting_structure": "a calculated one from the Open Quantum Materials Database"}, "ground_state": {"method": "r²SCAN", "program": "dft", "energy_above_hull_meV_per_atom": 14, "band_gap_eV": 3.19, "band_gap_with_spin_orbit_eV": 3.18, "magnetic_order": "none"}, "run_times": {"this_property": ["HSE06 single point with band energies (11 atoms, 18 k-points, bands at 5 k-points): 11 s on 16 vCPUs (AMD EPYC).", "HSE06 single point (11 atoms, 18 k-points): 9 s on 16 vCPUs (AMD EPYC).", "HSE06+SOC single point (11 atoms, 18 k-points): 40 s on 16 vCPUs (AMD EPYC).", "Together these used 16 vCPU-minutes."]}}